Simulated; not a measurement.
{"series": "Guests put into the same voids of amorphous Ti₄₂C₁₇N₄₁, in which only the guest changes", "guest": "Nb", "host": "amorphous Ti₄₂C₁₇N₄₁", "what": "One extra Nb atom, put in turn into each cell's roomiest void and the roomiest that lies 4.5 Å or more from that, and the lowest way that was found out of the place in which it comes to rest. That can be the site of a host atom, which it has pushed away. These are single hops, often uphill or with neighbours moving too, and not a path across the film.", "method": "Plane-wave PAW DFT in our DFT code, in neutral cells at the host's own lattice, with a Gaussian smearing of 0.1 eV and no vibrational terms. r²SCAN relaxed the atoms to about 0.025 eV/Å, and ran climbing-image elastic bands to 0.06, at the one k-point (¼, ¼, ¼) and without the program's default test that a top has only one unstable direction. Its energies are single points with a search for lower electronic states, on a shifted 2×2×2 mesh, with a smooth cutoff centred on 510 eV, and are extrapolated to no smearing. PBEsol and RPBE have the same structures, scaled to the host's volume in that functional, with no relaxation or search of their own, so a very low barrier can come out negative. They start from r²SCAN's state, or for a foreign guest from V to Ni afresh, with a moment on it.", "search": "The learned potential PET-MAD-S 1.6 let the guest fall, up to six times, to any lower state that it found within 2 Å or behind a barrier under 0.3 eV. It then pulled it in up to 16 directions until it rested in a well 2 Å or more away, and relaxed up to six of those paths. r²SCAN ran up to four of the lowest. From r²SCAN's start, another learned potential then made bands to up to 32 points around the guest, and r²SCAN ran up to three of the lowest. Where r²SCAN met a lower start, both searches proposed again from there, for up to six rounds in all. r²SCAN's lowest band from the last start that moves the guest 1.8 Å or more is given, with any that ends in a well preferred.", "definitions": "The solution energy is the cell's with the guest, less the host's and that of an atom of the guest's element. Where the host relaxed to a lower state once the guest was taken out, that state is the reference (host_settled_by_eV). The barrier is the path's top over its start, and the top over the element is the sum of those two. Any settling of the glass along the path counts in its top and end. An element's reference is its crystal, relaxed in each functional: body-centred cubic Nb. A rate is (kT/h) exp(−barrier/kT), with that prefactor assumed, for a guest that is already at the start. It ignores the hop back, and so is no rate of diffusion. Neighbours lie within 0.45 Å of the sum of the two covalent radii. Charges and volumes are Bader's, and are null where the program warned of unstable basins at or beside the guest, and for Be, whose charges proved erratic. Moments are Hirshfeld's, and in a host that is otherwise no magnet a small one on the cell alone may be an artefact. atoms_near lists those within 3.6 Å of the guest, by their x, y and z from it in Å. band is at the one k-point, and gives each image's distance of the guest from its start in Å, and its energy in eV. Of the other bands, an unfinished one was usually stopped as too high, so its top is no saddle, and one to no well ends under 0.05 eV below its top. band's_warnings are the program's own codes. estimated_change_at_a_relaxed_volume_eV comes from the pressures and the bulk modulus, and isn't included in any value.", "lab_check": "This missed its check. It rests on three loose measurements of Cu's activation energy, with a mark of 25% on average. The last probably includes the energy of solution, and our mean top over the element is 58% under it. We found no value that we could use for amorphous Ta–N, Ta–Si–N, Ti–Si–N, W–N or a carbide. In 32 scored cases in metallic glasses the same barrier was on average 53% off, and too low in all. So these single hops' barriers and rates shouldn't be taken for those of long-range diffusion. No solution energy was checked.", "known_errors": "Sites differ, so in nitrides and carbides a case's mean solution energy has a standard error of about 0.24 eV (34% of its typical size), and its mean barrier one of 0.23 eV (18%). In other hosts those are 0.16 eV (26%) and 0.18 eV (16%). A missed path leaves a barrier too high, and a missed site leaves a solution energy too high and usually its barrier too low. A settling of the glass that no run exposed counts as binding, and leaves a solution energy too low. The later rounds of the search lowered the first round's top by over 0.1 eV in 161 of 791 voids. In 5% of hops the motion across the top is chiefly the host's, so the barrier of the guest's own step may differ. In 15 cases, a search twice as hard from another seed moved 90 solution energies by a mean of 0.24 eV (31% of their mean size): 22 down and 14 up by over 0.1 eV, and at worst by 2.0. It moved 88 barriers by a mean of 0.29 eV (22% of their mean size): 22 down and 24 up by over 0.1 eV, and at worst by 2.5. It moved those 15 cases' mean barriers by a mean of 0.16 eV (12% of their mean size). Going from the one k-point to the mesh moved 1309 barriers of voids and vacancies by a mean of 0.05 eV (5% of their mean size), and a 3×3×3 mesh then moved 16 voids' barriers by a mean of 0.02 eV (1% of their mean size). VASP's r²SCAN, on the same structures, differed from 23 barriers by a mean of 0.005 eV (0.5% of their mean size). The test of a top's order left 13 voids' barriers unchanged, 12 of them in metallic glasses. Three more, in trial cells of nitrides, gave no comparison, as the repeat found a lower start. No larger cell was tried.", "the_host": {"cells": "3 periodic cells with no surface, chosen from four or five for a low energy and no strong Bragg peak, though so small a cell can be partly ordered or demixed. Learned potentials quenched them from the melt (NEP89, under 1 GPa, at about 100 K/ps; PET-MAD-S 1.6 at about 800 K/ps), with springs to keep hot anions from pairing. The learned PET-MAD-S 1.6 annealed each briefly and kept whichever of 380 or more local disturbances, swaps of unlike atoms among them, lowered it, and r²SCAN relaxed it to about zero stress. Such a glass can still settle further, and a deposited film can be more porous, less pure or crystalline.", "atoms_in_a_cell": {"C": 20, "N": 50, "Ti": 50}, "in_r²SCAN_without_spin": {"density_g_cm3": 4.28, "one_cell's_rough_bulk_modulus_GPa": 150, "states_at_the_Fermi_level_per_eV_and_atom": 0.25, "mean_Bader_charges_e": {"C": -0.75, "N": -1.59, "Ti": 1.89}}}, "over_the_voids": {"solution_energy_eV": {"count": 6, "mean": {"PBEsol": -1.55, "RPBE": -0.69}, "r²SCAN's_range": [0.71], "r²SCAN's_standard_error": 0.55, "methods'_agreement_beyond_0.05_eV": {"on_each_member's_sign": {"agree": 4, "disagree": 1, "too_close_to_tell": 1}, "on_each_pair's_order": {"agree": 14, "disagree": 0, "too_close_to_tell": 1}}}, "barrier_eV": {"count": 6, "mean": {"r²SCAN": 1.54, "PBEsol": 1.53, "RPBE": 1.53}, "r²SCAN's_range": [2.48], "r²SCAN's_standard_error": 0.33, "methods'_agreement_beyond_0.05_eV": {"on_each_member's_sign": {"agree": 6, "disagree": 0}, "on_each_pair's_order": {"agree": 13, "disagree": 1, "too_close_to_tell": 1}}}, "top_over_the_element_eV": {"count": 6, "mean": {"PBEsol": -0.02, "RPBE": 0.84}, "r²SCAN's_range": [1.93], "methods'_agreement_beyond_0.05_eV": {"on_each_member's_sign": {"agree": 4, "disagree": 0, "too_close_to_tell": 2}, "on_each_pair's_order": {"agree": 14, "disagree": 0, "too_close_to_tell": 1}}}}, "voids": [{"cell": 1, "took_the_site_of_a_host_atom": "Ti", "solution_energy_eV": {"PBEsol": -3.74, "RPBE": -2.54}, "barrier_eV": {"r²SCAN": 2.48, "PBEsol": 2.61, "RPBE": 2.5}, "top_over_the_element_eV": {"PBEsol": -1.13, "RPBE": -0.04}, "end_over_start_eV": {"r²SCAN": 2.32, "PBEsol": 2.47, "RPBE": 2.28}, "log10_of_the_hop's_rate_per_s": {"100 °C": {"r²SCAN": -20.6, "PBEsol": -22.4, "RPBE": -20.9, "spread": 1.8}, "400 °C": {"r²SCAN": -5.4, "PBEsol": -6.4, "RPBE": -5.6, "spread": 1.0}}, "in_r²SCAN": {"start's_distance_from_the_void_Å": 4.8, "at_the_start": {"neighbours": {"C": {"count": 1, "shortest_Å": 2.23, "mean_Å": 2.23}, "N": {"count": 5, "shortest_Å": 2.0, "mean_Å": 2.15}, "Ti": {"count": 9, "shortest_Å": 2.73, "mean_Å": 3.15}}, "charge_e": 2.14, "volume_Å³": 11.1, "moment_μB": 0.0}, "host_atoms_displaced_over_1_Å_at_the_start": {"Ti": 4}, "rise_in_the_cell's_pressure_on_insertion_GPa": 0.11, "estimated_change_at_a_relaxed_volume_eV": {"solution_energy": 0.0, "barrier": 0.0}, "at_the_top": {"neighbours": {"C": {"count": 3, "shortest_Å": 2.37, "mean_Å": 2.41}, "N": {"count": 4, "shortest_Å": 2.03, "mean_Å": 2.25}, "Ti": {"count": 7, "shortest_Å": 2.84, "mean_Å": 3.15}}, "charge_e": 1.98, "volume_Å³": 12.3, "moment_μB": 0.0}, "moving_most_across_the_top": "the guest", "at_the_end": {"neighbours": {"C": {"count": 4, "shortest_Å": 2.22, "mean_Å": 2.34}, "N": {"count": 3, "shortest_Å": 2.07, "mean_Å": 2.22}, "Ti": {"count": 6, "shortest_Å": 2.9, "mean_Å": 3.05}}, "charge_e": 1.78, "volume_Å³": 13.3, "moment_μB": 0.0}, "jump_Å": 2.58, "neighbours_left_behind": 10, "other_atoms_that_moved_over_1_Å": [], "band": [[0.0, 0.0], [0.1, 0.49], [0.6, 1.49], [1.2, 1.39], [1.5, 1.32], [1.6, 1.42], [1.8, 1.79], [2.3, 2.45], [2.6, 2.26]], "other_bands'_tops_eV": ["2.45", "3.03", "3.04 (unfinished)", "3.72 (unfinished)"], "moved_with_spin": false, "rise_in_the_cell's_pressure_from_start_to_top_GPa": -0.24}}, {"cell": 1, "solution_energy_eV": {"PBEsol": -2.02, "RPBE": -1.07}, "barrier_eV": {"PBEsol": 0.52, "RPBE": 0.55}, "top_over_the_element_eV": {"PBEsol": -1.5, "RPBE": -0.52}, "end_over_start_eV": {"PBEsol": 0.1, "RPBE": -0.12}, "log10_of_the_hop's_rate_per_s": {"100 °C": {"r²SCAN": 3.8, "PBEsol": 5.9, "RPBE": 5.4, "spread": 2.1}, "400 °C": {"r²SCAN": 8.1, "PBEsol": 9.2, "RPBE": 9.0, "spread": 1.1}}, "in_r²SCAN": {"start's_distance_from_the_void_Å": 0.2, "at_the_start": {"neighbours": {"C": {"count": 2, "shortest_Å": 2.17, "mean_Å": 2.29}, "N": {"count": 4, "shortest_Å": 2.04, "mean_Å": 2.2}, "Ti": {"count": 7, "shortest_Å": 2.68, "mean_Å": 2.9}}, "charge_e": 1.57, "volume_Å³": 13.1, "moment_μB": 0.0, "atoms_near": "N -0.60 -1.70 -0.97; N 0.06 2.10 -0.28; C 1.79 -0.70 1.02; N -2.07 0.10 0.70; C 2.06 -1.23 -0.24; N 0.08 1.23 2.08; Ti -1.60 -1.83 1.13; Ti -1.59 2.10 0.84; Ti 1.68 1.95 1.11; Ti 0.54 -0.55 2.74; Ti 1.20 -1.66 -2.15; Ti 1.20 2.03 -1.88; C -0.91 1.20 -2.78; Ti -1.46 -0.80 -2.77; N 2.77 1.67 -0.61; C 2.62 -0.70 2.12"}, "host_atoms_displaced_over_1_Å_at_the_start": {}, "rise_in_the_cell's_pressure_on_insertion_GPa": 0.66, "estimated_change_at_a_relaxed_volume_eV": {"solution_energy": -0.01, "barrier": 0.0}, "at_the_top": {"neighbours": {"C": {"count": 3, "shortest_Å": 2.19, "mean_Å": 2.56}, "N": {"count": 3, "shortest_Å": 2.02, "mean_Å": 2.05}, "Ti": {"count": 9, "shortest_Å": 2.73, "mean_Å": 3.08}}, "charge_e": 1.79, "volume_Å³": 12.1, "moment_μB": 0.0, "atoms_near": "N -0.13 -1.99 -0.35; N -1.48 -0.03 1.38; N 0.60 2.00 0.34; C -0.15 0.94 -1.97; Ti -0.98 2.01 1.57; Ti -0.99 -1.17 -2.26; C 2.06 -0.79 1.62; C 2.42 -1.28 0.36; N -2.57 -0.18 -1.16; Ti -1.08 -2.02 1.68; Ti 1.77 1.91 -1.30; Ti 1.63 -1.88 -1.53; Ti 2.12 1.80 1.64; Ti -2.23 1.69 -1.65; N 0.62 1.44 2.89; N -0.18 2.25 -2.41; N -2.30 2.55 0.05; Ti 0.94 -0.38 3.34"}, "moving_most_across_the_top": "the guest", "at_the_end": {"neighbours": {"C": {"count": 1, "shortest_Å": 2.12, "mean_Å": 2.12}, "N": {"count": 5, "shortest_Å": 1.96, "mean_Å": 2.19}, "Ti": {"count": 8, "shortest_Å": 2.62, "mean_Å": 3.17}}, "charge_e": 2.07, "volume_Å³": 11.2, "moment_μB": 0.0, "cell's_moment_μB": 0.7}, "jump_Å": 2.64, "neighbours_left_behind": 7, "other_atoms_that_moved_over_1_Å": ["Ti 1.7"], "band": [[0.0, 0.0], [0.2, 0.15], [0.8, 0.66], [1.3, 0.19], [1.5, 0.04], [1.7, 0.06], [1.7, -0.18], [2.1, 0.04], [2.5, 0.02], [2.7, 0.06], [2.6, 0.12]], "band's_warnings": ["neb_end_point"], "other_bands'_tops_eV": ["0.66", "2.54 (unfinished)", "2.86 (unfinished)"], "moved_with_spin": false, "rise_in_the_cell's_pressure_from_start_to_top_GPa": 0.01}}, {"cell": 2, "solution_energy_eV": {"r²SCAN": -0.61, "PBEsol": -1.34, "RPBE": -0.37}, "barrier_eV": {"r²SCAN": 2.01, "PBEsol": 2.25, "RPBE": 2.0}, "top_over_the_element_eV": {"r²SCAN": 1.39, "PBEsol": 0.92, "RPBE": 1.63}, "end_over_start_eV": {"r²SCAN": 0.31, "RPBE": 0.23}, "log10_of_the_hop's_rate_per_s": {"100 °C": {"r²SCAN": -14.2, "PBEsol": -17.5, "RPBE": -14.1, "spread": 3.4}, "400 °C": {"r²SCAN": -1.9, "PBEsol": -3.7, "RPBE": -1.8, "spread": 1.9}}, "in_r²SCAN": {"start's_distance_from_the_void_Å": 0.4, "at_the_start": {"neighbours": {"N": {"count": 6, "shortest_Å": 2.16, "mean_Å": 2.31}, "Ti": {"count": 10, "shortest_Å": 2.69, "mean_Å": 3.13}}, "charge_e": 1.45, "volume_Å³": 14.4, "moment_μB": 0.2, "cell's_moment_μB": 0.2}, "host_atoms_displaced_over_1_Å_at_the_start": {}, "rise_in_the_cell's_pressure_on_insertion_GPa": 0.13, "estimated_change_at_a_relaxed_volume_eV": {"solution_energy": 0.0, "barrier": -0.01}, "at_the_top": {"neighbours": {"C": {"count": 1, "shortest_Å": 2.3, "mean_Å": 2.3}, "N": {"count": 4, "shortest_Å": 2.07, "mean_Å": 2.2}, "Ti": {"count": 7, "shortest_Å": 2.55, "mean_Å": 3.07}}, "charge_e": 1.44, "volume_Å³": 15.1, "moment_μB": 0.0, "atoms_near": "N -0.78 -0.46 1.86; N -0.57 0.69 -1.87; C -1.85 0.35 1.32; N 2.20 0.14 -0.74; N -1.52 -1.60 -0.81; Ti -1.67 1.90 -0.36; Ti 2.02 -1.80 0.04; Ti 1.20 -0.01 -2.43; N -0.01 2.94 0.14; Ti -3.23 -0.53 -0.22; Ti -1.59 -0.95 -2.76; Ti -0.88 1.08 3.16; Ti 0.34 -1.72 2.99; N 0.28 -1.79 -3.00"}, "moving_most_across_the_top": "the guest", "at_the_end": {"neighbours": {"C": {"count": 1, "shortest_Å": 2.23, "mean_Å": 2.23}, "N": {"count": 4, "shortest_Å": 2.04, "mean_Å": 2.2}, "Ti": {"count": 10, "shortest_Å": 2.82, "mean_Å": 3.1}}, "charge_e": 1.41, "volume_Å³": 14.5, "moment_μB": 0.0}, "jump_Å": 3.07, "neighbours_left_behind": 11, "other_atoms_that_moved_over_1_Å": [], "band": [[0.0, 0.0], [0.6, 0.36], [0.7, 0.29], [2.0, 2.11], [2.7, 1.45], [2.9, 1.26], [3.1, 1.07], [3.2, 1.34], [3.3, 0.6], [3.2, 1.22], [3.1, 0.34]], "other_bands'_tops_eV": ["2.11", "2.11", "2.50 (unfinished)", "4.09 (unfinished)", "4.65 (unfinished)"], "moved_with_spin": false, "rise_in_the_cell's_pressure_from_start_to_top_GPa": 0.48}}, {"cell": 2, "solution_energy_eV": {"r²SCAN": -1.68, "PBEsol": -1.98, "RPBE": -1.34}, "barrier_eV": {"r²SCAN": 2.23, "PBEsol": 1.97, "RPBE": 2.31}, "top_over_the_element_eV": {"r²SCAN": 0.55, "PBEsol": -0.01, "RPBE": 0.97}, "end_over_start_eV": {"r²SCAN": 2.09, "PBEsol": 1.89, "RPBE": 2.17}, "log10_of_the_hop's_rate_per_s": {"100 °C": {"r²SCAN": -17.2, "PBEsol": -13.7, "RPBE": -18.4, "spread": 4.7}, "400 °C": {"r²SCAN": -3.5, "PBEsol": -1.6, "RPBE": -4.2, "spread": 2.6}}, "in_r²SCAN": {"start's_distance_from_the_void_Å": 4.3, "at_the_start": {"neighbours": {"C": {"count": 3, "shortest_Å": 2.36, "mean_Å": 2.38}, "N": {"count": 4, "shortest_Å": 2.09, "mean_Å": 2.19}, "Ti": {"count": 8, "shortest_Å": 2.9, "mean_Å": 3.16}}, "charge_e": 1.75, "volume_Å³": 12.9, "moment_μB": 0.0, "atoms_near": "N 1.30 1.17 -1.15; N -1.56 -0.04 1.46; N 1.36 -1.62 -0.40; C -1.25 -0.49 -1.94; C -1.82 0.70 -1.37; C -1.26 1.26 1.58; N 1.36 0.63 1.87; Ti 2.00 2.02 0.59; Ti -0.09 1.24 -2.63; Ti 2.11 -0.61 -2.00; C -1.41 -1.93 -1.90; Ti 1.06 -2.65 1.16; Ti -1.46 -1.92 1.92; Ti -2.98 0.80 0.30; Ti -1.31 3.13 0.93"}, "host_atoms_displaced_over_1_Å_at_the_start": {}, "rise_in_the_cell's_pressure_on_insertion_GPa": 1.3, "estimated_change_at_a_relaxed_volume_eV": {"solution_energy": -0.05, "barrier": 0.04}, "at_the_top": {"neighbours": {"C": {"count": 2, "shortest_Å": 2.31, "mean_Å": 2.31}, "N": {"count": 4, "shortest_Å": 1.99, "mean_Å": 2.21}, "Ti": {"count": 7, "shortest_Å": 2.68, "mean_Å": 3.19}}, "charge_e": 1.84, "volume_Å³": 13.6, "moment_μB": 0.0, "atoms_near": "N -0.84 -0.61 -1.69; N -0.65 -1.39 1.38; N 1.78 0.32 1.11; C -1.57 1.47 -0.85; C -2.01 0.06 -1.14; N 2.10 -0.47 -1.57; Ti 2.17 1.41 -0.68; Ti 1.12 -0.86 2.60; Ti -1.72 0.16 2.62; N -3.01 -0.72 -0.56; N 1.09 3.04 -0.16; N -1.45 1.96 2.13; Ti -1.96 -2.58 0.09; N 0.51 1.78 -2.69; Ti 3.16 -1.22 0.27; Ti -1.28 0.76 -3.08; Ti -0.35 3.11 -1.54; C -2.18 2.73 -0.57"}, "moving_most_across_the_top": "the guest", "at_the_end": {"neighbours": {"C": {"count": 2, "shortest_Å": 2.36, "mean_Å": 2.43}, "N": {"count": 4, "shortest_Å": 2.0, "mean_Å": 2.11}, "Ti": {"count": 8, "shortest_Å": 2.6, "mean_Å": 3.26}}, "charge_e": 1.87, "volume_Å³": 13.5, "moment_μB": 0.0}, "jump_Å": 2.47, "neighbours_left_behind": 9, "other_atoms_that_moved_over_1_Å": [], "band": [[0.0, 0.0], [0.1, 0.31], [0.4, 1.17], [1.2, 1.82], [1.5, 1.74], [2.2, 2.13], [2.5, 1.98]], "other_bands'_tops_eV": ["2.13", "2.49 (unfinished)", "2.97 (unfinished)", "3.14 (unfinished)", "2.48 (unfinished)"], "moved_with_spin": false, "rise_in_the_cell's_pressure_from_start_to_top_GPa": -1.91}}, {"cell": 3, "barrier_eV": {"PBEsol": 0.6, "RPBE": 0.61}, "end_over_start_eV": {"PBEsol": 0.37, "RPBE": 0.31}, "log10_of_the_hop's_rate_per_s": {"100 °C": {"r²SCAN": 4.3, "PBEsol": 4.7, "RPBE": 4.7, "spread": 0.4}, "400 °C": {"r²SCAN": 8.4, "PBEsol": 8.6, "RPBE": 8.6, "spread": 0.2}}, "in_r²SCAN": {"start's_distance_from_the_void_Å": 1.2, "at_the_start": {"neighbours": {"C": {"count": 1, "shortest_Å": 2.34, "mean_Å": 2.34}, "N": {"count": 5, "shortest_Å": 2.14, "mean_Å": 2.26}, "Ti": {"count": 9, "shortest_Å": 2.68, "mean_Å": 3.14}}, "charge_e": 1.48, "volume_Å³": 14.4, "moment_μB": 0.0, "cell's_moment_μB": 0.3}, "host_atoms_displaced_over_1_Å_at_the_start": {}, "rise_in_the_cell's_pressure_on_insertion_GPa": 0.78, "estimated_change_at_a_relaxed_volume_eV": {"solution_energy": -0.01, "barrier": -0.01}, "at_the_top": {"neighbours": {"C": {"count": 1, "shortest_Å": 2.19, "mean_Å": 2.19}, "N": {"count": 6, "shortest_Å": 2.2, "mean_Å": 2.33}, "Ti": {"count": 7, "shortest_Å": 2.64, "mean_Å": 2.92}}, "charge_e": 1.59, "volume_Å³": 13.4, "moment_μB": 0.0, "cell's_moment_μB": 0.8}, "moving_most_across_the_top": "the guest", "at_the_end": {"neighbours": {"C": {"count": 1, "shortest_Å": 2.22, "mean_Å": 2.22}, "N": {"count": 6, "shortest_Å": 2.19, "mean_Å": 2.29}, "Ti": {"count": 7, "shortest_Å": 2.7, "mean_Å": 2.97}}, "charge_e": 1.68, "volume_Å³": 13.1, "moment_μB": 0.0, "cell's_moment_μB": 0.2}, "jump_Å": 2.14, "neighbours_left_behind": 7, "other_atoms_that_moved_over_1_Å": [], "band": [[0.0, 0.0], [0.4, 0.12], [0.7, 0.2], [1.1, 0.45], [1.3, 0.18], [1.3, 0.12], [1.5, 0.45], [1.9, 0.63], [2.1, 0.48], [2.1, 0.4]], "other_bands'_tops_eV": ["0.64", "1.59 (unfinished)", "1.60 (unfinished)"], "moved_with_spin": false, "rise_in_the_cell's_pressure_from_start_to_top_GPa": 0.28}}, {"cell": 3, "solution_energy_eV": {"r²SCAN": 0.71, "PBEsol": 0.02, "RPBE": 0.8}, "barrier_eV": {"r²SCAN": 1.22, "PBEsol": 1.24, "RPBE": 1.2}, "top_over_the_element_eV": {"r²SCAN": 1.93, "PBEsol": 1.26, "RPBE": 2.01}, "end_over_start_eV": {"r²SCAN": 0.66, "RPBE": 0.57}, "log10_of_the_hop's_rate_per_s": {"100 °C": {"r²SCAN": -3.6, "PBEsol": -3.9, "RPBE": -3.3, "spread": 0.6}, "400 °C": {"r²SCAN": 4.0, "PBEsol": 3.9, "RPBE": 4.1, "spread": 0.2}}, "in_r²SCAN": {"start's_distance_from_the_void_Å": 0.5, "at_the_start": {"neighbours": {"C": {"count": 1, "shortest_Å": 2.57, "mean_Å": 2.57}, "N": {"count": 6, "shortest_Å": 2.14, "mean_Å": 2.22}, "Ti": {"count": 8, "shortest_Å": 2.53, "mean_Å": 2.99}}, "charge_e": 1.57, "volume_Å³": 12.9, "moment_μB": 0.0, "atoms_near": "N -1.98 0.03 0.82; N 1.04 1.61 -1.06; N 0.38 1.54 1.53; N 0.91 -0.84 1.85; N -1.51 -1.30 -0.99; N 2.10 -0.86 -0.58; Ti 2.27 0.75 0.83; C -2.31 -1.11 0.11; Ti -0.83 0.29 2.60; Ti -0.06 2.84 0.12; Ti 1.45 -2.39 0.73; Ti 1.85 0.27 -2.27; Ti -2.66 1.65 -0.29; Ti -1.50 -0.75 -2.90; N 0.70 -3.20 -1.08; N 0.09 0.38 -3.44; Ti -1.27 -3.22 -0.38; N -1.44 2.89 -1.51"}, "host_atoms_displaced_over_1_Å_at_the_start": {}, "rise_in_the_cell's_pressure_on_insertion_GPa": 0.83, "estimated_change_at_a_relaxed_volume_eV": {"solution_energy": -0.02, "barrier": 0.0}, "at_the_top": {"neighbours": {"N": {"count": 5, "shortest_Å": 2.08, "mean_Å": 2.19}, "Ti": {"count": 8, "shortest_Å": 2.57, "mean_Å": 2.97}}, "charge_e": 1.4, "volume_Å³": 13.9, "moment_μB": 0.0, "cell's_moment_μB": 0.1, "atoms_near": "N -2.02 -0.14 0.48; N 0.69 -1.93 0.37; N -0.09 1.49 -1.64; N 2.02 0.31 0.94; N -0.77 -1.13 -1.87; Ti 1.89 1.59 -0.71; Ti -1.43 -1.94 1.20; Ti -2.26 0.35 -1.47; Ti 1.20 -1.11 2.31; Ti 2.60 -1.18 -0.37; Ti 0.67 -0.16 -2.88; C -2.61 0.09 1.66; N 1.05 2.88 0.56; C 1.29 -2.79 -0.55; N 2.51 -0.14 -2.00; Ti 1.76 1.91 2.30; N -2.34 1.24 2.35"}, "moving_most_across_the_top": "Ti, 2.7 Å from the guest", "at_the_end": {"neighbours": {"C": {"count": 1, "shortest_Å": 2.34, "mean_Å": 2.34}, "N": {"count": 6, "shortest_Å": 2.02, "mean_Å": 2.22}, "Ti": {"count": 7, "shortest_Å": 2.55, "mean_Å": 2.87}}, "charge_e": 1.75, "volume_Å³": 11.1, "moment_μB": 0.0}, "jump_Å": 2.78, "neighbours_left_behind": 9, "other_atoms_that_moved_over_1_Å": [], "band": [[0.0, 0.0], [0.3, 0.63], [0.7, 0.57], [1.0, 0.4], [1.4, 1.06], [1.9, 1.15], [2.0, 1.18], [2.1, 0.91], [2.7, 0.87], [2.8, 0.85], [2.8, 0.69]], "other_bands'_tops_eV": ["1.19", "1.06 (to no well)", "1.42 (unfinished)", "2.03 (unfinished)"], "moved_with_spin": false, "rise_in_the_cell's_pressure_from_start_to_top_GPa": 0.09}}], "run_times": ["a search for paths on the learned potential PET-MAD-S 1.6 (121 atoms): 8,218 s on 16 vCPUs (AMD EPYC).", "r²SCAN relaxations and elastic bands in our DFT code, for a guest in a void, 15 runs (121 atoms): 37 to 108 s each on one H100.", "searches for saddles and their ends with a learned potential, and not DFT, 7 runs (121 atoms): 108 to 210 s each on one shared H100.", "a search for paths on the learned potential PET-MAD-S 1.6, 2 runs (121 atoms): 2,542 to 3,611 s each on 4 vCPUs (AMD EPYC).", "searches for lower electronic states, and single points in r²SCAN, PBEsol and RPBE, in our DFT code, 6 runs (121 atoms): 75 to 116 s each on one H100.", "r²SCAN relaxation of an element's crystal in our DFT code (1 atoms): 9 s on 8 vCPUs (AMD EPYC).", "PBEsol relaxation of an element's crystal in our DFT code (1 atoms): 7 s on 8 vCPUs (AMD EPYC).", "RPBE relaxation of an element's crystal in our DFT code (1 atoms): 6 s on 8 vCPUs (AMD EPYC).", "searches for lower electronic states, and single points in r²SCAN, PBEsol and RPBE, in our DFT code, 3 runs (120 atoms): 31 to 37 s each on one H200."]}